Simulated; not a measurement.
{"subject": "A step of wet etching: the Si–O bond of Si(CH₃)₃–OH, attacked in water by HF₂⁻, with 3 further water molecules", "context": "The cluster is a free molecule that stands for one site of a low-k organosilicate, with no lattice to hold it. The etchant is met in buffered and dilute HF. Clusters and etchants are crossed systematically, so this needn't be a workable etch, and one step's rate isn't a film's etch rate.", "cluster_smiles": "C[Si:1](C)(C)[OH:2]", "etchant_smiles": "[F-:3].F", "numbered_atoms": "1 is the centre, 2 leaves it, and 3 or an atom like it attacks. Protons on N, O, S and halogens are free to move, so the names are of the starting forms.", "total_charge": -1, "method": {"search": "A learned potential (OrbMol-v2), with a correction for the solvent that we fitted to DFT, searched at random for the complexes, intermediates and saddles, with protons passing directly or by way of the other molecules. It kept only paths on which the named etchant breaks the named bond, though a water may bind the centre too, and which leave the cluster's other bonds whole. So an attack by another of the molecules, on another bond or on a capping group may be faster. Most of that search ran on a quicker network that we taught to copy the potential, which then refined the lowest. All structures are closed shells, so no path by way of radicals, or of the solid's own electrons and holes, was searched.", "structures_and_vibrations": "B3LYP-D4 in PySCF, in a C-PCM continuum of water with SMD's radii (but at least 2 Å for metals), then converged the lowest candidates, followed each saddle downhill to both its ends by relaxations in short steps, and gave the vibrations, by differences of its forces. Its basis is def2-SVP on H to F, and def2-TZVP on heavier atoms without the main groups' f functions, with diffuse functions on N, chalcogens and halogens. Every structure, vibration and energy here is from DFT or beyond. ", "energies": "Final energies are single points by PySCF, in the def2-TZVPD basis with density fitting, in SMD's continuum of water at 25 °C, with SMD18's radii for Br and I and at least 2 Å for each metal. Elements past Kr have def2's scalar-relativistic core potentials, and there is no other relativity, no spin–orbit coupling and no counterpoise correction. The second continuum is C-PCM, with 1.2 times the van der Waals radii (1.32 Å for H, and at least 2.4 Å for metals) and no surface tensions. The values in a vacuum are on the same structures. There most ions with two or more negative charges don't bind their last electrons, which only the basis holds in. CCSD(T) is a composite estimate of its basis limit in a vacuum, with ωB97M-V's solvation energy added: Hartree–Fock in quadruple zeta, MP2's correlation extrapolated from triple and quadruple zeta (both by PySCF), and Psi4's DLPNO-CCSD(T) less its local MP2 in triple zeta, with its normal cut-offs, but for a tight one on pairs and looser ones on triples. The bases are jun-cc-pV(n+d)Z for H, B to F and Al to Cl, cc-pwCVnZ for the d block, and aug-cc-pwCVnZ less its highest diffuse shell for the heavier p block, with core potentials from Cu on. The d block's outer cores and the heavier p block's d shells are correlated, and other cores are frozen. On 14 small reactions of ours, the local approximation was 0.014 eV (0.6% of their mean size) from canonical CCSD(T) on average, and at most 0.04 eV (3%), and bound every complex a little too weakly. ωB97M-V was repeated in def2-QZVPPD, as a check of the basis. Psi4 repeated ωB97M-V as a second code, with PCMSolver's IEF-PCM on the same spheres, in the median of five tilings. It began from PySCF's orbitals in a small basis, and took from PySCF SMD's surface tensions and any core potentials' integrals.", "charges_and_bond_orders": "Charges, Wiberg's bond orders (both in intrinsic atomic orbitals) and frontier levels are ωB97M-V's in SMD. Atoms are numbered by their lines in that point's own structure, and angles are in degrees.", "free_energies": "A free energy adds to each method's energy the zero-point and thermal terms of a rigid rotor and harmonic oscillator, with Grimme's free-rotor entropy for soft modes, at 1 mol/L. Each state is the lowest arrangement that was found for it, with no symmetry number or entropy of conformers, so values are for one bond. Changes of conformer and of hydrogen bonds, the moves of protons away from an intermediate's centre or within the reactants' and products' complexes, and a metal's uptake of water are all taken to be fast.", "barriers_and_rates": "The barrier is the largest rise in free energy along the path, from the separate reactants, their complex, or any intermediate that is reached before that rise's top. B3LYP-D4, with estimated thermal terms, judges which minima off the path are so reached. But where such a minimum seemed deep enough to raise the barrier, and its way in lay within about 30 kJ/mol of that top, ωB97M-V at 25 °C settles it for all methods. Every method's barrier is along the path that is lowest by ωB97M-V, which needn't be its own lowest. Rates are Eyring's, with no tunnelling or recrossing. The continuum is that of pure water at 25 °C at every temperature, which is a rough stand-in for a hot or concentrated bath, and its own entropy is counted in the energy. Bringing molecules together costs a gas's entropy here, so a barrier from the separate reactants probably grows too fast with temperature, by roughly 15 kJ/mol in 100 K, and these rates give no reliable activation energy."}, "known_errors": "These calculations missed their check against measurements, in every method. On 31 measured rates of molecules in water, ωB97M-V's barriers are 13 kJ/mol (17%) off on average, which is over a hundredfold in rate. It orders 49 of 53 clearly different pairs of molecules' rates rightly, but its differences are about as far off as the measured ones are large. Against 19 etch rates of Si, Ge and their compounds, each taken as one site's barrier, it's 27 kJ/mol (30%) off, and orders only 16 of 21 clear pairs rightly, so it doesn't predict selectivities. Its 22 activation energies are 30 kJ/mol (51%) too low on average. No molecule tested an oxidation, fluoride's attack on Si, or any bond of Si or Ge but Si–O, and nothing tested HfO₂, ZrO₂, a low-k film or any III–V compound but AlN. For Si–O bonds, ωB97M-V's barriers are 13 kJ/mol (19%) too high on average for four methylsiloxanes with H₃O⁺ and OH⁻, but 30 (30%) too low against six etch rates of silica. In our own tests, three new searches in place of the one, with an earlier and less thorough way of following them up, moved 102 barriers by 4 kJ/mol (6%) on average, 13 of them by over 10, and by at most 26. Converging and vibrating the structures again in a triple-zeta basis on every atom moved 21 smaller cases' barriers by 1.2 kJ/mol (1.4%) on average, and by at most 4. The forces leave out the grid's response. Adding it, on a finer grid, moved 34 structures' free energies by 0.3 kJ/mol on average (0.4% of a typical barrier), and by at most 3.", "separate_reactants": {"about": "The zero of every level is the cluster alone at 1 mol/L, and the etchant together with its waters at 1 mol/L, each in the continuum. The etchant's waters are arranged as in a further search, for forms with fewer hydrogen bonds, whose softer vibrations lower the free energy. ", "cluster": {"centre": "Si2", "centre's_charge": 1.61, "centre's_neighbours": [{"atoms": "Si2–O5", "group": "OH, which leaves", "length_ang": 1.684, "bond_order": 0.73, "charge": -0.92, "hydrogen_bonds_accepted": 0}, {"atoms": "Si2–C1", "group": "CH₃", "length_ang": 1.867, "bond_order": 0.82, "charge": -0.92, "angle_from_the_leaving_atom": 109}, {"atoms": "Si2–C3", "group": "CH₃", "length_ang": 1.862, "bond_order": 0.84, "charge": -0.91, "angle_from_the_leaving_atom": 104}, {"atoms": "Si2–C4", "group": "CH₃", "length_ang": 1.867, "bond_order": 0.82, "charge": -0.92, "angle_from_the_leaving_atom": 109}], "highest_filled_eV": -10.185, "lowest_empty_eV": 0.965}, "etchant_with_its_waters": {"molecules": "HF₂⁻ + 3 H₂O", "highest_filled_eV": -11.33, "imaginary_modes_counted_as_real_per_cm": ["52i"]}}, "mechanism": "direct: no adduct of the new group was found to lie on the path", "lowest_path_found": [{"point": "the reactants' complex", "molecules": "SiC₃H₁₀O + HF₂⁻ + 3 H₂O", "free_energy_at_25_C_kJ_per_mol": {"ωB97M-V": 30.5, "PBE0-D3(BJ)": 26.0, "r²SCAN-D4": 21.8, "LC-ωPBE-D3(BJ)": 33.3, "CCSD(T)": 34.6, "ωB97M-V in C-PCM": 27.0}, "energy_without_thermal_terms_by_ωB97M-V_kJ_per_mol": -36.7, "centre": "Si2", "centre's_charge": 1.59, "centre's_neighbours": [{"atoms": "Si2–O5", "group": "OH, which leaves", "length_ang": 1.68, "bond_order": 0.72, "charge": -0.87, "hydrogen_bonds_accepted": 2}, {"atoms": "Si2–C1", "group": "CH₃", "length_ang": 1.867, "bond_order": 0.82, "charge": -0.92, "angle_from_the_leaving_atom": 109}, {"atoms": "Si2–C3", "group": "CH₃", "length_ang": 1.867, "bond_order": 0.82, "charge": -0.92, "angle_from_the_leaving_atom": 109}, {"atoms": "Si2–C4", "group": "CH₃", "length_ang": 1.862, "bond_order": 0.84, "charge": -0.91, "angle_from_the_leaving_atom": 105}]}, {"point": "saddle 1", "what": "Between the two ends of its descents, Si2–F7 forms, Si2–O5 breaks and H21 moves from F6 to O5.", "unstable_mode_per_cm": "122i", "that_mode_mostly_changes": ["Si2–F7"], "free_energy_at_25_C_kJ_per_mol": {"ωB97M-V": 87.2, "PBE0-D3(BJ)": 92.1, "r²SCAN-D4": 84.8, "LC-ωPBE-D3(BJ)": 92.2, "CCSD(T)": 95.3, "ωB97M-V in C-PCM": 99.0}, "energy_without_thermal_terms_by_ωB97M-V_kJ_per_mol": 22.9, "centre": "Si2", "centre's_charge": 1.55, "centre's_neighbours": [{"atoms": "Si2–O5", "group": "OH, which leaves", "length_ang": 1.796, "bond_order": 0.54, "charge": -0.81, "hydrogen_bonds_accepted": 1}, {"atoms": "Si2–C1", "group": "CH₃", "length_ang": 1.872, "bond_order": 0.84, "charge": -0.89, "angle_from_the_leaving_atom": 98}, {"atoms": "Si2–C3", "group": "CH₃", "length_ang": 1.872, "bond_order": 0.85, "charge": -0.88, "angle_from_the_leaving_atom": 96}, {"atoms": "Si2–C4", "group": "CH₃", "length_ang": 1.869, "bond_order": 0.85, "charge": -0.89, "angle_from_the_leaving_atom": 98}, {"atoms": "Si2–F7", "group": "F", "length_ang": 2.373, "bond_order": 0.15, "charge": -0.69, "hydrogen_bonds_accepted": 2, "angle_from_the_leaving_atom": 175}], "other_changing_bonds": [{"atoms": "O5–H21", "length_ang": 1.315, "bond_order": 0.33}, {"atoms": "F6–H21", "length_ang": 1.06, "bond_order": 0.49}]}, {"point": "the products' complex", "molecules": "SiC₃H₉F + F⁻ + 4 H₂O", "free_energy_at_25_C_kJ_per_mol": {"ωB97M-V": 28.0, "PBE0-D3(BJ)": 29.2, "r²SCAN-D4": 23.0, "LC-ωPBE-D3(BJ)": 35.1, "CCSD(T)": 31.0, "ωB97M-V in C-PCM": 33.1}, "energy_without_thermal_terms_by_ωB97M-V_kJ_per_mol": -42.2, "centre": "Si2", "centre's_charge": 1.64, "centre's_neighbours": [{"atoms": "Si2–O5", "group": "OH₂, which leaves", "length_ang": 3.944, "bond_order": 0, "charge": -0.82, "hydrogen_bonds_accepted": 1}, {"atoms": "Si2–C1", "group": "CH₃", "length_ang": 1.855, "bond_order": 0.85, "charge": -0.92}, {"atoms": "Si2–C3", "group": "CH₃", "length_ang": 1.854, "bond_order": 0.85, "charge": -0.92}, {"atoms": "Si2–C4", "group": "CH₃", "length_ang": 1.855, "bond_order": 0.85, "charge": -0.92}, {"atoms": "Si2–F6", "group": "F", "length_ang": 1.669, "bond_order": 0.58, "charge": -0.57, "hydrogen_bonds_accepted": 2}]}], "barrier": {"at_25_C_kJ_per_mol": {"ωB97M-V": 87.2, "PBE0-D3(BJ)": 92.1, "r²SCAN-D4": 84.8, "LC-ωPBE-D3(BJ)": 92.2, "CCSD(T)": 95.3, "ωB97M-V in C-PCM": 99.0}, "range_over_the_methods_kJ_per_mol": 14.2, "that_range_as_percent_of_ωB97M-V's_barrier": 16, "by_ωB97M-V_it_runs": "from the separate reactants to saddle 1", "its_parts_by_ωB97M-V_kJ_per_mol": {"energy_in_a_vacuum": 18.9, "the_continuum": 4.0, "zero_point_energy": 7.6, "thermal_enthalpy": -2.3, "minus_T_times_entropy": 59.1}, "the_same_rise_by_the_structures'_B3LYP-D4_kJ_per_mol": 97.1, "the_same_rise_in_repeats_kJ_per_mol": {"ωB97M-V/def2-QZVPPD": 89.7, "ωB97M-V by Psi4": 86.5}}, "rates": [{"celsius": 25, "barrier_by_ωB97M-V_kJ_per_mol": 87.2, "log10_of_the_rate_per_second_with_1_mol_per_L_of_etchant": {"ωB97M-V": -2.5, "PBE0-D3(BJ)": -3.3, "r²SCAN-D4": -2.1, "LC-ωPBE-D3(BJ)": -3.4, "CCSD(T)": -3.9, "ωB97M-V in C-PCM": -4.6}, "log10_of_the_dilute_rate_constant_from_the_separate_reactants_by_ωB97M-V_L_per_mol_s": -2.5}, {"celsius": 80, "barrier_by_ωB97M-V_kJ_per_mol": 98.1, "log10_of_the_rate_per_second_with_1_mol_per_L_of_etchant": {"ωB97M-V": -1.6, "PBE0-D3(BJ)": -2.4, "r²SCAN-D4": -1.3, "LC-ωPBE-D3(BJ)": -2.4, "CCSD(T)": -2.8, "ωB97M-V in C-PCM": -3.4}}], "net_reaction": {"about": "That bond's reaction with the neutral reagent, between separate molecules in the continuum with no explicit water, each at 1 mol/L but for water, which is pure. Against eight measured equilibria, ωB97M-V's net reactions are 28 kJ/mol (109%) too favourable for the four in which HF replaces a borate's OH, and 6 (47%) off on average for the rest. Against the NBS tables (Wagman et al., J. Phys. Chem. Ref. Data 11, Suppl. 2, 1982), ωB97M-V in SMD hydrates a lone HF 14 kJ/mol (43%) too weakly, and a water 4 kJ/mol (16%) too strongly, which by itself makes the side with HF too high.", "smiles": "C[Si](C)(C)O + F >> C[Si](C)(C)F + O", "free_energy_at_25_C_kJ_per_mol": {"ωB97M-V": -44.4, "PBE0-D3(BJ)": -42.7, "r²SCAN-D4": -46.2, "LC-ωPBE-D3(BJ)": -43.6, "CCSD(T)": -43.5, "ωB97M-V in C-PCM": -41.5}, "energy_without_thermal_terms_by_ωB97M-V_kJ_per_mol": -53.0}, "other_saddles_or_held_points": {"about": "These are the structures' own B3LYP-D4 energies, with no thermal terms, above the reactants' complex. None is on the paths above.", "list": [{"between": ["the reactants' complex", "an adduct"], "is_a_saddle": true, "energy_kJ_per_mol": 67.3, "changing_bonds_ang": ["Si–F 2.26"]}, {"between": ["the products' complex", "an adduct"], "is_a_saddle": true, "energy_kJ_per_mol": 124.8, "changing_bonds_ang": ["Si–O 1.83", "O–H 2.74", "F–H 0.94"]}]}, "starts_in_the_search": 10072, "series": ["Si–OH, with OH or CH₃ on the centre, in which what changes is the number of CH₃ groups on the centre", "Si(CH₃)₃–OH with each etchant"], "structures_ang": {"the separate cluster": ["C 0.911 1.222 0.912", "Si -0.200 0.143 -0.131", "C 0.673 -0.459 -1.662", "C -0.860 -1.277 0.886", "O -1.486 1.062 -0.714", "H 0.367 1.624 1.784", "H 1.302 2.073 0.330", "H 1.771 0.643 1.290", "H 1.034 0.386 -2.272", "H 1.545 -1.077 -1.388", "H 0.004 -1.074 -2.286", "H -1.527 -1.919 0.288", "H -0.032 -1.901 1.262", "H -1.428 -0.909 1.757", "H -2.073 1.462 -0.056"], "the reactants' complex": ["C -1.940 -2.028 -0.520", "Si -1.037 -0.503 -1.106", "C -0.043 -0.880 -2.640", "C -2.205 0.922 -1.378", "O 0.003 0.019 0.105", "F 1.913 2.160 2.776", "F 3.077 0.191 2.823", "O 1.488 2.396 0.053", "O -0.668 1.190 2.555", "O 2.004 -1.510 1.053", "H -2.642 -2.386 -1.292", "H -2.517 -1.820 0.397", "H -1.232 -2.846 -0.301", "H 0.504 0.011 -2.987", "H 0.691 -1.680 -2.447", "H -0.702 -1.217 -3.458", "H -2.762 1.158 -0.457", "H -2.937 0.679 -2.166", "H -1.658 1.827 -1.689", "H 0.728 -0.591 0.410", "H 2.522 1.151 2.812", "H 0.937 1.588 -0.034", "H 1.692 2.419 1.012", "H 0.210 1.589 2.728", "H -0.543 0.756 1.683", "H 2.449 -0.906 1.696", "H 2.670 -1.689 0.372"], "saddle 1": ["C -0.177 -0.027 1.480", "Si -0.652 -0.233 -0.318", "C 0.678 -0.451 -1.617", "C -2.304 0.479 -0.827", "O -1.141 -1.960 -0.261", "F 0.529 -3.614 0.079", "F 0.138 1.998 -0.502", "O -1.295 3.643 0.865", "O 2.882 -2.295 0.669", "O 2.569 1.993 0.375", "H -0.103 1.023 1.791", "H -0.924 -0.531 2.117", "H 0.795 -0.513 1.669", "H 0.730 -1.492 -1.970", "H 1.666 -0.172 -1.220", "H 0.477 0.198 -2.482", "H -2.556 0.142 -1.846", "H -3.092 0.103 -0.153", "H -2.323 1.576 -0.807", "H -1.894 -2.153 0.320", "H -0.227 -2.886 -0.071", "H -0.752 2.991 0.333", "H -2.182 3.254 0.890", "H 2.683 -1.357 0.532", "H 2.042 -2.754 0.456", "H 1.629 1.981 0.033", "H 2.805 1.058 0.465"], "the products' complex": ["C 0.541 1.119 -2.355", "Si 1.142 1.210 -0.602", "C -0.213 1.554 0.617", "C 2.605 2.330 -0.395", "O -0.239 -2.482 -0.732", "F 1.695 -0.322 -0.238", "F -0.958 -2.684 1.762", "O -2.970 -1.085 1.616", "O -2.604 -1.016 -1.181", "O 1.209 -1.411 2.482", "H -0.271 0.383 -2.459", "H 0.153 2.103 -2.667", "H 1.358 0.841 -3.041", "H 0.167 1.533 1.650", "H -1.024 0.815 0.527", "H -0.638 2.554 0.428", "H 2.987 2.301 0.639", "H 2.314 3.370 -0.621", "H 3.423 2.049 -1.079", "H 0.507 -1.862 -0.699", "H -0.499 -2.601 0.225", "H -3.754 -1.570 1.911", "H -2.207 -1.728 1.721", "H -2.852 -0.975 -0.231", "H -1.752 -1.508 -1.159", "H 0.376 -1.898 2.236", "H 1.504 -1.018 1.646"]}, "run_times": ["search by a learned potential (OrbMol-v2) plus a model of solvation (27 atoms): 480 s on 32 vCPUs (AMD EPYC).", "convergence of saddles, with the descents to their ends, by B3LYP-D4 in C-PCM water, in PySCF, 3 runs (27 atoms): 505 to 2,882 s each on 8 vCPUs (AMD EPYC).", "relaxation of the lowest candidates by B3LYP-D4 in C-PCM water, in PySCF, 2 runs (27 atoms): 274 to 395 s each on 8 vCPUs (AMD EPYC).", "vibrations by B3LYP-D4 in C-PCM water, in PySCF, 3 runs (27 atoms): 690 to 1,526 s each on 16 vCPUs (AMD EPYC, Intel Xeon).", "search by a learned potential (OrbMol-v2) plus a model of solvation, 3 runs (12 to 15 atoms): 19 to 333 s each on 16 vCPUs (AMD EPYC, Intel Xeon).", "relaxation of the lowest candidates by B3LYP-D4 in C-PCM water, in PySCF, 5 runs (2 to 15 atoms): 12 to 105 s each on 4 vCPUs (AMD EPYC).", "vibrations by B3LYP-D4 in C-PCM water, in PySCF, 5 runs (2 to 15 atoms): 7 to 264 s each on 4 vCPUs (AMD EPYC).", "search by a learned potential (OrbMol-v2) plus a model of solvation, 2 runs (2 to 3 atoms): 10 to 11 s each on 4 vCPUs (AMD EPYC).", "def2-TZVPD single points in PySCF, in four functionals in SMD water, and in ωB97M-V also in C-PCM and a vacuum, 8 runs (2 to 27 atoms): 11 to 1,288 s each on 4 vCPUs (AMD EPYC, Intel Xeon).", "ωB97M-V/def2-QZVPPD single point in SMD water, in PySCF, 3 runs (27 atoms): 214 to 235 s each on 16 vCPUs (AMD EPYC, Intel Xeon).", "ωB97M-V/def2-QZVPPD single point in SMD water, in PySCF, 2 runs (12 to 15 atoms): 67 to 196 s each on 4 vCPUs (AMD EPYC)."]}